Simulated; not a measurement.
{"material": "amorphous SiO₂/largely crystalline HfO₂ with an oxide layer of Pr, at 3.6×10¹⁴ cations/cm²", "family": "thinner and thicker dipole layers between amorphous silica and largely crystalline hafnia", "design": {"dopant": "Pr", "codopant": null, "share": 50, "cations": 4}, "added_cations_1e14_per_cm2": {"Pr": 3.63}, "method": "Learned potentials made this structure. NEP89 quenched the two films, and PET-MAD relaxed them, and then, with every mass set to 25 u, melted the middle of the stack at 5000 K, held it at 3200 K for 4.5 ps, cooled it to 1400 K in 9 ps and then to 100 K, and relaxed it. r²SCAN in our DFT code at 500 eV (PAW, Γ point, dipole correction) then relaxed it for up to 12 steps, towards 0.12 eV/Å. Atoms tagged 0 stayed where the potentials put them, and those tagged 2 moved as one body. The undoped stacks' and crystalline oxides' values were calculated beforehand in our DFT code, with the same PAW files. A threshold shift is the vacuum step of a blank, which is the same stack with a layer of HfO₂, less this stack's. The learned potential is poor for open 4f shells, so it melted La in place of Pr, and only the DFT relaxation tells the two apart. There Pr is trivalent, with its 4f electrons held in the core, so their levels are left out of the gap. The blank's layer has as many cations as this one. What HSE06 adds to the blank is taken from a blank with eight. No cell was tested for whether bonds still join the silica to the hafnia.", "check_against_measurements": "At this dose the method failed its check. With La, Al and Y, mean shifts from the blank were 0.165 V off, where predicting no shift gives 0.166, though the three came out in the measured order. From the stack with no layer, which wasn't the check's zero, they were 0.05 V off. The measured values were interpolated or scaled from other doses, and the other elements and quantities are unchecked at this one. No measured shift was compared for Pr.", "limits": "There is no silicon channel, gate metal or fixed charge, and the layer was put at the interface by hand. The potentials have no explicit long-range electrostatics. PET-MAD's energies favour large dipoles more than r²SCAN's do, so it probably exaggerates differences between layers. The slab's free faces can set its gap. The melt's height is fixed by an assumed volume for each oxide, which the added thickness mostly repeats.", "note": "This is one small glass. Its step scatters from glass to glass by 0.6 to 1.2 V, depending on the layer, so only the mean of many is a prediction. A state's shares are as our DFT code divides it among the atoms, and another division would give other shares.", "caution": "Some of these results are doubtful; see the notes after them.", "zero_of_the_shifts": "The blank only adds HfO₂ to HfO₂, which should shift nothing, yet its vacuum step lies 0.21 ± 0.05 V from that of the stack with no layer, for an unknown cause. So the zero of these shifts is unsure by about that much, and those from the blank were mostly more negative than the measured ones.", "threshold_shift_of_all_cells_V": {"mean": -0.309, "standard_error": 0.072, "cells": 127, "mean_from_the_stack_with_no_layer": -0.095}, "r2SCAN": {"vacuum_step_hafnia_less_silica_eV": -1.379, "slab_gap_eV": 4.193, "highest_filled_state_shares": {"O": 0.95, "Si": 0.0, "Hf": 0.05, "Pr": 0.0}, "lowest_empty_state_shares": {"O": 0.39, "Si": 0.0, "Hf": 0.6, "Pr": 0.0}, "threshold_shift_V": -0.323, "largest_force_left_eV_per_angstrom": 0.105, "dopants": {"Pr": {"effective_coordination_number": 5.15, "oxygen_bond_angstrom": 2.392, "share_of_its_oxygens_on_Si": 0.53, "share_of_its_oxygens_on_Hf": 0.63}}, "Si_O_Si_bridges": 45, "oxygens_on_one_Si": 7, "O_O_bonds": 0}, "structure_from_the_learned_potentials": {"cell_angstrom": [10.5, 10.5, 28.0], "elements": "O Si Si O O Si Si O O Si O O Si O O O O O Si O O O O O O O O O Si O O Si O O O Si Si O O O Si O O O Si O O Si O O Si Si Si O Si O O O O Si O O Si Si Si O Si Si O O O O O O Hf O Hf Hf O O O O Hf Hf O Hf O O O O O O Hf Hf O O Hf Hf O O Hf O O Hf Hf O O O O Hf Hf O O Hf O O Hf O O O O O Hf O O Hf O Hf O Hf O O O O Hf O O O Hf O O O O Hf Pr O Pr O Pr O Pr O O O", "tags": "0111010000010110100011110101010100000000111101111010001110010101110110011122112221212211122212112211221222211112112111221212121112222212112211211111111111", "positions_angstrom": [[0.079, 10.281, 7.678], [7.252, 1.508, 13.14], [7.38, 5.524, 11.017], [1.282, 3.608, 9.827], [1.404, 2.57, 7.474], [6.02, 3.835, 8.904], [5.028, 10.358, 7.042], [2.867, 2.865, 5.364], [10.083, 4.404, 7.698], [9.795, 4.608, 6.086], [2.537, 8.238, 8.447], [7.248, 4.39, 9.829], [1.362, 2.436, 5.853], [8.63, 9.175, 9.146], [4.736, 0.529, 11.089], [9.0, 10.304, 5.519], [7.953, 6.831, 10.172], [5.268, 10.115, 8.622], [1.043, 3.939, 8.274], [8.203, 4.44, 5.735], [6.522, 9.118, 10.643], [5.882, 5.966, 11.482], [0.746, 2.275, 11.938], [0.412, 8.497, 10.322], [4.459, 1.349, 6.739], [6.883, 3.733, 18.563], [0.972, 0.906, 5.462], [3.973, 8.762, 10.889], [0.024, 10.211, 6.041], [1.822, 4.773, 12.101], [4.045, 9.175, 6.51], [4.905, 2.143, 11.119], [6.815, 3.069, 7.518], [0.403, 8.743, 5.52], [2.076, 5.134, 7.879], [9.358, 0.05, 8.73], [3.682, 5.298, 8.101], [0.218, 3.483, 5.326], [10.279, 6.094, 5.637], [7.656, 1.917, 5.4], [5.186, 6.404, 12.86], [1.142, 7.322, 12.382], [8.205, 5.162, 12.345], [3.39, 2.754, 11.423], [0.621, 7.326, 6.26], [3.579, 6.67, 12.486], [6.063, 2.334, 12.246], [5.054, 9.666, 10.167], [8.804, 8.664, 11.781], [2.228, 7.192, 6.049], [0.042, 8.593, 12.006], [4.264, 2.882, 6.21], [7.805, 0.562, 6.264], [8.265, 0.832, 7.809], [10.152, 1.08, 11.616], [5.389, 2.536, 9.648], [4.825, 5.053, 9.283], [6.435, 10.212, 6.26], [4.238, 3.925, 7.468], [2.218, 6.331, 11.662], [4.31, 6.599, 7.348], [1.939, 6.456, 10.071], [3.308, 7.849, 7.058], [1.845, 3.313, 11.321], [1.198, 7.676, 9.169], [9.883, 0.894, 10.016], [7.058, 3.302, 5.948], [7.94, 8.413, 10.372], [5.298, 5.303, 13.999], [5.545, 3.432, 5.331], [0.199, 7.421, 7.844], [8.706, 1.323, 12.315], [9.637, 7.216, 18.995], [4.352, 3.718, 19.01], [4.204, 3.745, 21.148], [0.322, 3.748, 22.623], [5.898, 8.965, 18.517], [3.266, 7.407, 17.217], [5.619, 5.5, 20.665], [3.089, 5.495, 20.86], [2.763, 0.244, 22.671], [4.621, 8.95, 16.896], [6.867, 1.994, 22.249], [0.258, 5.424, 18.531], [8.341, 5.495, 20.861], [6.868, 8.993, 22.249], [9.956, 8.893, 16.971], [2.126, 1.691, 17.446], [9.969, 5.801, 16.72], [8.013, 7.243, 22.672], [5.572, 3.748, 22.62], [5.616, 1.998, 20.663], [3.17, 3.656, 17.159], [1.618, 8.992, 22.25], [6.669, 10.47, 13.387], [9.696, 3.738, 19.036], [1.618, 5.494, 22.251], [4.205, 7.245, 21.15], [0.435, 10.237, 12.205], [9.805, 1.702, 16.861], [1.618, 1.994, 22.249], [0.322, 0.248, 22.622], [2.091, 9.457, 17.538], [9.455, 3.745, 21.149], [9.454, 7.246, 21.149], [0.321, 7.249, 22.625], [0.367, 1.999, 20.665], [7.064, 0.552, 18.288], [9.98, 0.174, 18.943], [8.28, 7.103, 17.113], [5.818, 5.442, 18.469], [3.09, 8.994, 20.861], [2.141, 4.356, 15.634], [8.653, 0.072, 17.107], [8.013, 0.244, 22.671], [1.616, 3.955, 18.388], [8.055, 8.81, 13.912], [8.793, 10.222, 15.09], [2.763, 7.242, 22.673], [3.09, 1.996, 20.86], [6.988, 5.621, 16.788], [8.34, 8.995, 20.86], [3.569, 0.32, 16.983], [2.764, 3.744, 22.674], [1.671, 6.997, 18.41], [9.454, 0.246, 21.147], [4.504, 0.219, 18.932], [5.828, 2.137, 18.598], [6.939, 7.169, 18.771], [4.203, 0.246, 21.148], [5.571, 0.249, 22.621], [0.369, 5.499, 20.666], [8.34, 1.996, 20.859], [5.571, 7.248, 22.624], [0.557, 8.765, 18.62], [0.368, 8.998, 20.665], [2.106, 7.554, 15.513], [3.113, 10.481, 15.018], [6.868, 5.494, 22.25], [5.618, 8.998, 20.666], [4.426, 7.408, 18.996], [4.654, 2.124, 16.877], [8.014, 3.744, 22.673], [0.367, 2.145, 18.443], [0.846, 9.753, 15.16], [7.343, 8.917, 17.048], [4.402, 9.566, 13.13], [4.157, 5.552, 17.142], [7.338, 4.69, 14.584], [10.116, 8.434, 13.687], [0.87, 5.865, 14.735], [8.171, 7.216, 15.035], [5.866, 7.842, 13.368], [7.47, 2.415, 14.42]]}, "structure_after_r2SCAN": {"cell_angstrom": [10.5, 10.5, 28.0], "elements": "O Si Si O O Si Si O O Si O O Si O O O O O Si O O O O O O O O O Si O O Si O O O Si Si O O O Si O O O Si O O Si O O Si Si Si O Si O O O O Si O O Si Si Si O Si Si O O O O O O Hf O Hf Hf O O O O Hf Hf O Hf O O O O O O Hf Hf O O Hf Hf O O Hf O O Hf Hf O O O O Hf Hf O O Hf O O Hf O O O O O Hf O O Hf O Hf O Hf O O O O Hf O O O Hf O O O O Hf Pr O Pr O Pr O Pr O O O", "tags": "0111010000010110100011110101010100000000111101111010001110010101110110011122112221212211122212112211221222211112112111221212121112222212112211211111111111", "positions_angstrom": [[0.079, 10.281, 7.678], [7.117, 1.419, 13.076], [7.429, 5.498, 10.937], [1.234, 3.573, 9.82], [1.404, 2.57, 7.474], [5.98, 3.807, 8.888], [5.028, 10.358, 7.042], [2.867, 2.865, 5.364], [10.083, 4.404, 7.698], [9.795, 4.608, 6.086], [2.537, 8.238, 8.447], [7.219, 4.323, 9.814], [1.362, 2.436, 5.853], [8.579, 9.167, 9.046], [4.711, 0.498, 11.051], [9.0, 10.304, 5.519], [8.013, 6.762, 10.028], [5.268, 10.115, 8.622], [1.043, 3.939, 8.274], [8.203, 4.44, 5.735], [6.412, 8.936, 10.532], [5.973, 6.043, 11.404], [0.669, 2.232, 11.936], [0.371, 8.522, 10.269], [4.459, 1.349, 6.739], [6.491, 3.647, 18.168], [0.972, 0.906, 5.462], [3.828, 8.782, 10.801], [0.024, 10.211, 6.041], [1.712, 4.753, 12.061], [4.045, 9.175, 6.51], [4.835, 2.116, 11.078], [6.815, 3.069, 7.518], [0.403, 8.743, 5.52], [2.076, 5.134, 7.879], [9.358, 0.05, 8.73], [3.682, 5.298, 8.101], [0.218, 3.483, 5.326], [10.279, 6.094, 5.637], [7.656, 1.917, 5.4], [5.132, 6.367, 12.73], [1.087, 7.301, 12.284], [8.28, 5.127, 12.252], [3.313, 2.71, 11.399], [0.621, 7.326, 6.26], [3.554, 6.621, 12.302], [6.011, 2.341, 12.179], [4.985, 9.626, 10.129], [8.688, 8.662, 11.619], [2.228, 7.192, 6.049], [-0.085, 8.529, 11.909], [4.264, 2.882, 6.21], [7.805, 0.562, 6.264], [8.265, 0.832, 7.809], [10.057, 1.052, 11.63], [5.3, 2.516, 9.601], [4.801, 5.047, 9.295], [6.435, 10.212, 6.26], [4.238, 3.925, 7.468], [2.156, 6.29, 11.592], [4.31, 6.599, 7.348], [1.861, 6.425, 10.013], [3.308, 7.849, 7.058], [1.771, 3.273, 11.316], [1.186, 7.682, 9.147], [9.859, 0.86, 10.028], [7.058, 3.302, 5.948], [7.868, 8.347, 10.213], [5.205, 5.186, 13.779], [5.545, 3.432, 5.331], [0.199, 7.421, 7.844], [8.595, 1.313, 12.274], [9.249, 7.094, 18.589], [3.963, 3.629, 18.588], [3.801, 3.645, 20.724], [-0.08, 3.648, 22.198], [5.512, 8.893, 18.082], [2.884, 7.307, 16.805], [5.217, 5.4, 20.241], [2.687, 5.395, 20.436], [2.361, 0.144, 22.246], [4.233, 8.863, 16.472], [6.465, 1.894, 21.824], [-0.102, 5.3, 18.122], [7.938, 5.395, 20.436], [6.466, 8.893, 21.824], [9.561, 8.767, 16.617], [1.742, 1.611, 17.023], [9.549, 5.633, 16.342], [7.61, 7.143, 22.248], [5.17, 3.648, 22.196], [5.214, 1.898, 20.238], [2.76, 3.578, 16.707], [1.216, 8.892, 21.826], [6.465, 10.407, 13.198], [9.313, 3.626, 18.609], [1.216, 5.394, 21.826], [3.803, 7.145, 20.725], [0.278, 10.175, 12.246], [9.491, 1.574, 16.45], [1.216, 1.894, 21.824], [-0.08, 0.148, 22.197], [1.704, 9.402, 17.174], [9.053, 3.645, 20.724], [9.052, 7.146, 20.724], [-0.081, 7.149, 22.2], [-0.035, 1.898, 20.24], [6.654, 0.442, 17.876], [9.564, 0.074, 18.537], [7.924, 7.034, 16.787], [5.41, 5.36, 18.065], [2.688, 8.894, 20.436], [1.682, 4.303, 15.27], [8.286, -0.006, 16.726], [7.611, 0.143, 22.247], [1.25, 3.846, 18.004], [7.782, 8.658, 13.663], [8.566, 10.118, 14.731], [2.361, 7.142, 22.248], [2.687, 1.896, 20.435], [6.625, 5.552, 16.446], [7.938, 8.895, 20.436], [3.192, 0.259, 16.613], [2.362, 3.644, 22.25], [1.278, 6.894, 17.985], [9.052, 0.146, 20.723], [4.11, 0.128, 18.525], [5.43, 2.063, 18.177], [6.541, 7.123, 18.386], [3.801, 0.145, 20.723], [5.169, 0.149, 22.197], [-0.033, 5.399, 20.242], [7.938, 1.896, 20.434], [5.169, 7.148, 22.199], [0.188, 8.648, 18.223], [-0.034, 8.898, 20.24], [1.706, 7.51, 15.168], [2.769, 10.445, 14.652], [6.466, 5.394, 21.826], [5.216, 8.898, 20.241], [4.029, 7.321, 18.582], [4.269, 2.042, 16.453], [7.612, 3.644, 22.248], [0.003, 2.05, 18.046], [0.52, 9.688, 14.889], [6.956, 8.831, 16.568], [4.214, 9.538, 13.022], [3.766, 5.468, 16.729], [7.216, 4.546, 14.411], [9.889, 8.201, 13.503], [0.345, 5.887, 14.346], [7.977, 7.017, 14.712], [5.716, 7.809, 13.304], [7.284, 2.244, 14.42]]}, "notes_on_the_results": {"known_limit": "Where our DFT code holds a lanthanide's 4f shell in the core, it uses pslibrary's PAW files with an added f projector. That projector was set by agreement with VASP, so a repeat in VASP isn't wholly independent. "}, "run_times": ["melt and quench of 2 cells with the learned potential PET-MAD, 64 runs (154 atoms): 2,975 to 7,373 s each on 4 vCPUs (AMD EPYC, Intel Xeon).", "r²SCAN relaxation in our DFT code, 128 runs (154 atoms): 126 to 710 s each on 16 vCPUs (AMD EPYC, Intel Xeon).", "HSE06 single point in our DFT code, 4 runs (154 atoms): 412 to 942 s each on 16 vCPUs (AMD EPYC, Intel Xeon)."]}